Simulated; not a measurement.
{"formula": "ScMn2Ge2", "space_group": "I4/mmm", "property": "electric field gradients and quadrupole couplings", "method": {"name": "r²SCAN", "program": "dft", "known_error": "In our tests on 74 crystals, none a known magnet or with a U, 83 quadrupole couplings lay typically 10% from the measured ones, but small ones can be far off, and in four salts with nearly degenerate d orbitals Fe's Mössbauer splittings were mostly 1.6 to 3 times too large."}, "notes": ["The gradients are for atoms at rest. Vzz is the tensor's principal value of largest size. A coupling is the size of eQVzz/h, for the isotope's tabulated quadrupole moment Q (Stone, IAEA, INDC(NDS)-0833, 2021).", "The gradients are those of the magnetic state, whose order, uneven filling of the orbitals or slight distortion can give a site a gradient or an asymmetry that the structure's symmetry forbids. Where it makes a site's atoms differ, the largest is given. An NQR line leaves out the hyperfine field of that order, which would split it.", "The remaining notes are on the crystal's structure and ground state.", "r²SCAN can give a metal moments that are too large, or that the real one lacks, and can choose the wrong order.", "r²SCAN's large moments on Mn made several metals' volumes over 5% too large in our tests."], "caution": "Some of these results are doubtful; see the notes after them.", "structure": {"cell": {"a": 3.897, "c": 10.931}, "sites": [["Sc", "2a", 0, 0, 0], ["Mn", "4d", 0, 0.5, 0.25], ["Ge", "4e", 0, 0, 0.3897]], "relaxed_in": "r²SCAN", "starting_structure": "a calculated one from the Alexandria database"}, "values": {"sites": {"Sc": {"Vzz_1e21_V_per_m2": -1.19, "asymmetry": 0.4, "Vzz_axis": "at 57° to its shortest bond (to Ge)", "isotope": "45Sc", "quadrupole_coupling_size_MHz": 6.34, "highest_NQR_line_MHz": 1.34}, "Mn": {"Vzz_1e21_V_per_m2": 1.49, "asymmetry": 0.34, "isotope": "55Mn", "quadrupole_coupling_size_MHz": 11.9, "highest_NQR_line_MHz": 3.48}, "Ge": {"Vzz_1e21_V_per_m2": 4.21, "asymmetry": 0.14, "isotope": "73Ge", "quadrupole_coupling_size_MHz": 20.0, "highest_NQR_line_MHz": 3.32}}}, "ground_state": {"method": "r²SCAN", "program": "dft", "energy_above_hull_meV_per_atom": 40, "magnetic_order": "antiferromagnetic"}, "notes_on_the_results": {"notes": ["At Mn and Ge, a coarser mesh of k-points may change the gradient by up to a quarter, or by 0.04 × 10²¹ V/m² where it is small.", "The remaining notes are on the crystal's structure and ground state.", "In its magnetic order, a distortion strains the crystal by up to 0.9% and shifts atoms by up to 0.03 Å, which is averaged out in the structure that is given."]}, "run_times": {"this_property": ["r²SCAN single point with electric field gradients, 2 runs (10 atoms, spin-polarised): 59 s (1,152 k-points) and 1.8 min (2,646 k-points) on 16 vCPUs (AMD EPYC)."]}}